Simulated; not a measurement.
{"formula": "Pd5Bi", "space_group": "Cmme", "property": "electric field gradients and quadrupole couplings", "method": {"name": "r²SCAN", "program": "our DFT code", "known_error": "In our tests on 74 crystals, 83 quadrupole couplings of various elements lay typically 10% from the measured ones, and within 25% four times in five, though small ones can be far off."}, "notes": ["The gradients are for atoms at rest. Vzz is the tensor's principal value of largest size. A coupling is the size of eQVzz/h, for the isotope's tabulated quadrupole moment Q (Stone, IAEA, INDC(NDS)-0833, 2021, and for Bi arXiv:2503.19488). A site's number counts its element's sites in the structure's order. The gradients are calculated with harder PAW data than usual, which can change the gradients at elements other than Bi by about a tenth.", "Spin–orbit coupling is left out, which can move the gradients at and beside Bi. In our tests it moved some heavy elements' by next to nothing, and Bi's in Bi₂Se₃ by over half.", "At Pd1, Pd2, Pd3 and Pd4, a coarser mesh of k-points may change the gradient by up to a quarter, or by 0.04 × 10²¹ V/m² where it is small."], "caution": "Some of these results are doubtful; see the notes after them.", "values": {"sites": {"Pd1": {"Vzz_1e21_V_per_m2": 4.2, "asymmetry": 0.26, "isotope": "105Pd", "quadrupole_coupling_size_MHz": 67.0, "highest_NQR_line_MHz": 19.8}, "Pd2": {"Vzz_1e21_V_per_m2": 5.27, "asymmetry": 0.71, "isotope": "105Pd", "quadrupole_coupling_size_MHz": 84.1, "highest_NQR_line_MHz": 23.4}, "Pd3": {"Vzz_1e21_V_per_m2": 2.45, "asymmetry": 0.1, "isotope": "105Pd", "quadrupole_coupling_size_MHz": 39.1, "highest_NQR_line_MHz": 11.7}, "Pd4": {"Vzz_1e21_V_per_m2": -3.99, "asymmetry": 0.92, "isotope": "105Pd", "quadrupole_coupling_size_MHz": 63.7, "highest_NQR_line_MHz": 17.1}, "Bi": {"Vzz_1e21_V_per_m2": -5.09, "asymmetry": 0.54, "Vzz_axis": "along b", "isotope": "209Bi", "quadrupole_coupling_size_MHz": 52.0, "highest_NQR_line_MHz": 8.45}}}, "structure": {"cell": {"a": 5.729, "b": 7.899, "c": 8.686}, "sites": [["Pd", "4a", 0.25, 0, 0], ["Pd", "4g", 0, 0.25, 0.1731], ["Pd", "4g", 0, 0.25, 0.4945], ["Pd", "8l", 0.25, 0, 0.3392], ["Bi", "4g", 0, 0.25, 0.8231]], "relaxed_in": "r²SCAN", "starting_structure": "a calculated one, made by putting other elements into a structure from the Materials Project or the Crystallography Open Database and relaxing it with the learned potential PET-OMat"}, "ground_state": {"method": "r²SCAN", "program": "our DFT code", "energy_above_hull_meV_per_atom": 10, "magnetic_order": "none"}, "notes_on_the_results": {"notes": ["At Bi, a coarser mesh of k-points changes the gradient by 6%.", "By Löwdin's projections, Bi's p orbital along the axis of Vzz holds 1.04 electrons, and the two across it 1.01 each on average. These counts move charge from anions to cations, so they compare only between sites with like neighbours, and to about 0.03 electron. In our tests an imbalance of under 0.2 electron followed the gradient poorly.", "The gradient at Pd1, Pd2, Pd3 and Pd4 is what is left of large parts that cancel. In our repeats of gradients over 0.3 × 10²¹ V/m² that passed our other checks, our DFT code's and VASP's sizes differed by over a quarter at 3 of 36 sites of Pd and 12 of 55 of Pt.", "Where the asymmetry is near 1, Vzz's sign and axis say little.", "The remaining notes are on the crystal's structure and ground state.", "The crystal lies 10 meV per atom above another structure of this formula, one from Alexandria in space group C2/m."]}, "run_times": {"this_property": ["Our DFT code, r²SCAN single point with electric field gradients, 2 runs (12 atoms, 800 eV cutoff): 30 s (500 k-points) and 50 s (960 k-points) on 16 vCPUs.", "Our DFT code, r²SCAN single point (12 atoms, 500 k-points): 31 s on 16 vCPUs (Intel Xeon).", "Together these used 30 vCPU-minutes."]}}